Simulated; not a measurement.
{"formula": "CoF3", "space_group": "C2/c", "property": "effective masses", "method": {"name": "r²SCAN+U without spin–orbit coupling or phonons, as the bare bands' conductivity masses, averaged over each edge's carriers at 300 K", "program": "The DFT code and BoltzTraP2 26.3.1"}, "notes": ["A carrier's mass is the harmonic mean over directions.", "The distance to the next band is the least at one k-point, among the states within 0.1 eV of the edge.", "The moments are held in their order, which a real crystal may have lost at 300 K. Another order, even of nearly the same energy, can halve or double a heavy mass.", "These masses can depend strongly on the U, and with the same U two codes differed by a quarter in one of our tests. Real carriers in such a crystal may hop as small polarons, which are left out.", "Coordinates of k are in the reciprocal axes of the conventional cell.", "The remaining notes are on the crystal's structure and ground state.", "In our tests on five chlorides and bromides, the gap in r²SCAN with a U was up to 1.5 eV too narrow. We have tested no fluoride, whose gap may be several eV too narrow.", "r²SCAN+U can choose the wrong magnetic order, or give one to a crystal that really has none.", "With a U, an order of the d orbitals can distort a crystal far more than it really does."], "caution": "Some of these results are doubtful; see the notes after them.", "values": {"electron_mass_mₑ": 19, "electron_masses_by_direction_mₑ": {"along b": 12, "at 22° from a": 21, "at 22° from the normal to the ab plane": 30}, "electron_density_of_states_mass_mₑ": 14, "effective_density_of_conduction_states_at_300_K_per_cm3": 1.4e+21, "conduction_bottom_at": "zone-boundary point k = (0.5, 0.5, −0.5)", "distance_to_the_next_conduction_band_of_its_spin_eV": 0.0, "hole_mass_mₑ": 7.3, "hole_masses_by_direction_mₑ": {"at 16° from the normal to the bc plane": 3.6, "along b": 14, "at 16° from c": 17}, "hole_density_of_states_mass_mₑ": 13, "effective_density_of_valence_states_at_300_K_per_cm3": 1.2e+21, "valence_top_at": "near k = (1.12, 0.23, −0.14)", "distance_to_the_next_valence_band_of_its_spin_eV": 0.26}, "structure": {"cell": {"a": 8.714, "b": 4.946, "c": 5.327, "beta": 123.16}, "sites": [["Co", "4c", 0.25, 0.25, 0], ["F", "4e", 0, 0.6334, 0.25], ["F", "8f", 0.1907, 0.0495, 0.253]], "relaxed_in": "r²SCAN+U (U = 2.3 eV on Co)", "starting_structure": "a measured one from the Crystallography Open Database"}, "ground_state": {"method": "r²SCAN+U", "program": "dft", "energy_above_hull_meV_per_atom": 0, "magnetic_order": "antiferromagnetic"}, "notes_on_the_results": {"notes": ["HSE06 puts the conduction bottom near k = (0.4, 0.4, 0), so the electrons' masses may differ from these.", "The gap of these bands, 2.45 eV, is well under HSE06's, 4.08, but HSE06 can overstate the gaps of such compounds, so either may be the nearer.", "The remaining notes are on the crystal's structure and ground state.", "The crystal's relaxation began in space group R-3c with 8 atoms in the primitive cell, and didn't keep that symmetry."], "on_the_method": {"known_error": "We have no test on magnets or on bands as narrow as its electrons' and holes', whose masses depend strongly on the functional and the U, and whose real carriers often hop as small polarons."}}, "run_times": {"this_property": ["r²SCAN+U single point with band energies, 5 runs (8 atoms, 448 k-points, spin-polarised): from 19 s (bands at 290 k-points) to 46 s (bands at 320 k-points) on 16 vCPUs, summing to 2.4 min.", "BoltzTraP2, band interpolation and Boltzmann transport (8 atoms, 10 bands, 543 irreducible k-points): 11 s on 4 vCPUs (Intel Xeon).", "Together these used 39 vCPU-minutes."]}}